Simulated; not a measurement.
{"formula": "Ti20Ge9Sb3", "space_group": "Pm", "property": "electric field gradients and quadrupole couplings", "method": {"name": "r²SCAN", "program": "dft", "known_error": "In our tests on 74 crystals, 83 quadrupole couplings of various elements lay typically 10% from the measured ones, and within 25% four times in five, though small ones can be far off."}, "notes": ["The gradients are for atoms at rest. Vzz is the tensor's principal value of largest size. A coupling is the size of eQVzz/h, for the isotope's tabulated quadrupole moment Q (Stone, IAEA, INDC(NDS)-0833, 2021). A site's number counts its element's sites in the structure's order.", "Spin–orbit coupling is left out, which can move the gradients at and beside Sb. In our tests it moved some heavy elements' by next to nothing, and Bi's in Bi₂Se₃ by over half."], "caution": "Some of these results are doubtful; see the notes after them.", "structure": {"cell": {"a": 7.64, "b": 5.251, "c": 13.343, "beta": 90.19}, "sites": [["Ti", "1a", 0, 0, 0], ["Ti", "1a", 0.0041, 0, 0.7426], ["Ti", "1a", 0.1314, 0, 0.3717], ["Ti", "1a", 0.5015, 0, 0.4958], ["Ti", "1a", 0.5029, 0, 0.2415], ["Ti", "1a", 0.6263, 0, 0.8714], ["Ti", "1b", 0.1113, 0.5, 0.8722], ["Ti", "1b", 0.243, 0.5, 0.5032], ["Ti", "1b", 0.2545, 0.5, 0.2386], ["Ti", "1b", 0.6135, 0.5, 0.3648], ["Ti", "1b", 0.7537, 0.5, 0.003], ["Ti", "1b", 0.7618, 0.5, 0.749], ["Ti", "2c", 0.3685, 0.2437, 0.7056], ["Ti", "2c", 0.3695, 0.2467, 0.0421], ["Ti", "2c", 0.8711, 0.2469, 0.1997], ["Ti", "2c", 0.8814, 0.2437, 0.5405], ["Ge", "1a", 0.1787, 0, 0.1786], ["Ge", "1a", 0.184, 0, 0.5649], ["Ge", "1a", 0.2579, 0, 0.8736], ["Ge", "1a", 0.6776, 0, 0.0638], ["Ge", "1a", 0.6814, 0, 0.679], ["Ge", "1a", 0.7624, 0, 0.37], ["Ge", "1b", 0.0689, 0.5, 0.0657], ["Ge", "1b", 0.0706, 0.5, 0.6784], ["Ge", "1b", 0.5695, 0.5, 0.1742], ["Sb", "1b", 0.483, 0.5, 0.8732], ["Sb", "1b", 0.5727, 0.5, 0.5673], ["Sb", "1b", 0.9835, 0.5, 0.3689]], "relaxed_in": "r²SCAN", "starting_structure": "a calculated one from the Materials Project"}, "values": {"sites": {"Ti1": {"Vzz_1e21_V_per_m2": -3.82, "asymmetry": 0.24, "isotope": "49Ti", "quadrupole_coupling_size_MHz": 22.8, "highest_NQR_line_MHz": 4.86}, "Ti2": {"Vzz_1e21_V_per_m2": -3.4, "asymmetry": 0.18, "isotope": "49Ti", "quadrupole_coupling_size_MHz": 20.3, "highest_NQR_line_MHz": 4.33}, "Ti3": {"Vzz_1e21_V_per_m2": -3.94, "asymmetry": 0.11, "isotope": "49Ti", "quadrupole_coupling_size_MHz": 23.5, "highest_NQR_line_MHz": 5.04}, "Ti4": {"Vzz_1e21_V_per_m2": -3.41, "asymmetry": 0.07, "isotope": "49Ti", "quadrupole_coupling_size_MHz": 20.4, "highest_NQR_line_MHz": 4.36}, "Ti5": {"Vzz_1e21_V_per_m2": -3.3, "asymmetry": 0.1, "isotope": "49Ti", "quadrupole_coupling_size_MHz": 19.7, "highest_NQR_line_MHz": 4.22}, "Ti6": {"Vzz_1e21_V_per_m2": -3.71, "asymmetry": 0.24, "isotope": "49Ti", "quadrupole_coupling_size_MHz": 22.2, "highest_NQR_line_MHz": 4.72}, "Ti7": {"Vzz_1e21_V_per_m2": -3.83, "asymmetry": 0.26, "isotope": "49Ti", "quadrupole_coupling_size_MHz": 22.9, "highest_NQR_line_MHz": 4.87}, "Ti8": {"Vzz_1e21_V_per_m2": -2.21, "asymmetry": 0.25, "isotope": "49Ti", "quadrupole_coupling_size_MHz": 13.2, "highest_NQR_line_MHz": 2.81}, "Ti9": {"Vzz_1e21_V_per_m2": -2.8, "asymmetry": 0.07, "isotope": "49Ti", "quadrupole_coupling_size_MHz": 16.7, "highest_NQR_line_MHz": 3.58}, "Ti10": {"Vzz_1e21_V_per_m2": -3.12, "asymmetry": 0.61, "isotope": "49Ti", "quadrupole_coupling_size_MHz": 18.6, "highest_NQR_line_MHz": 3.83}, "Ti11": {"Vzz_1e21_V_per_m2": -2.77, "asymmetry": 0.22, "isotope": "49Ti", "quadrupole_coupling_size_MHz": 16.6, "highest_NQR_line_MHz": 3.53}, "Ti12": {"Vzz_1e21_V_per_m2": -3.11, "asymmetry": 0.38, "isotope": "49Ti", "quadrupole_coupling_size_MHz": 18.6, "highest_NQR_line_MHz": 3.92}, "Ti13": {"Vzz_1e21_V_per_m2": -1.9, "asymmetry": 0.27, "isotope": "49Ti", "quadrupole_coupling_size_MHz": 11.4, "highest_NQR_line_MHz": 2.42}, "Ti14": {"Vzz_1e21_V_per_m2": -1.82, "asymmetry": 0.16, "isotope": "49Ti", "quadrupole_coupling_size_MHz": 10.9, "highest_NQR_line_MHz": 2.32}, "Ti15": {"Vzz_1e21_V_per_m2": -1.74, "asymmetry": 0.19, "isotope": "49Ti", "quadrupole_coupling_size_MHz": 10.4, "highest_NQR_line_MHz": 2.22}, "Ti16": {"Vzz_1e21_V_per_m2": -1.85, "asymmetry": 0.34, "isotope": "49Ti", "quadrupole_coupling_size_MHz": 11.1, "highest_NQR_line_MHz": 2.34}, "Ge1": {"Vzz_1e21_V_per_m2": 7.1, "asymmetry": 0.77, "isotope": "73Ge", "quadrupole_coupling_size_MHz": 33.7, "highest_NQR_line_MHz": 5.33}, "Ge2": {"Vzz_1e21_V_per_m2": 7.0, "asymmetry": 0.88, "isotope": "73Ge", "quadrupole_coupling_size_MHz": 33.2, "highest_NQR_line_MHz": 5.17}, "Ge3": {"Vzz_1e21_V_per_m2": 7.75, "asymmetry": 0.92, "isotope": "73Ge", "quadrupole_coupling_size_MHz": 36.7, "highest_NQR_line_MHz": 5.68}, "Ge4": {"Vzz_1e21_V_per_m2": 7.5, "asymmetry": 0.68, "isotope": "73Ge", "quadrupole_coupling_size_MHz": 35.5, "highest_NQR_line_MHz": 5.69}, "Ge5": {"Vzz_1e21_V_per_m2": 8.09, "asymmetry": 0.79, "isotope": "73Ge", "quadrupole_coupling_size_MHz": 38.4, "highest_NQR_line_MHz": 6.06}, "Ge6": {"Vzz_1e21_V_per_m2": 8.03, "asymmetry": 0.75, "isotope": "73Ge", "quadrupole_coupling_size_MHz": 38.1, "highest_NQR_line_MHz": 6.05}, "Ge7": {"Vzz_1e21_V_per_m2": 7.83, "asymmetry": 0.67, "isotope": "73Ge", "quadrupole_coupling_size_MHz": 37.1, "highest_NQR_line_MHz": 5.96}, "Ge8": {"Vzz_1e21_V_per_m2": 7.45, "asymmetry": 0.62, "isotope": "73Ge", "quadrupole_coupling_size_MHz": 35.3, "highest_NQR_line_MHz": 5.69}, "Ge9": {"Vzz_1e21_V_per_m2": 8.27, "asymmetry": 0.55, "isotope": "73Ge", "quadrupole_coupling_size_MHz": 39.2, "highest_NQR_line_MHz": 6.37}, "Sb1": {"Vzz_1e21_V_per_m2": -10.6, "asymmetry": 0.97, "Vzz_axis": "along c", "isotope": "121Sb", "quadrupole_coupling_size_MHz": 140, "highest_NQR_line_MHz": 37.1}, "Sb2": {"Vzz_1e21_V_per_m2": -11.1, "asymmetry": 0.97, "Vzz_axis": "at 39° to its shortest bond (to Ti)", "isotope": "121Sb", "quadrupole_coupling_size_MHz": 145, "highest_NQR_line_MHz": 38.6}, "Sb3": {"Vzz_1e21_V_per_m2": 11.5, "asymmetry": 0.93, "Vzz_axis": "along b", "isotope": "121Sb", "quadrupole_coupling_size_MHz": 152, "highest_NQR_line_MHz": 40.5}}}, "ground_state": {"method": "r²SCAN", "program": "dft", "energy_above_hull_meV_per_atom": 31, "magnetic_order": "none"}, "notes_on_the_results": {"notes": ["By Löwdin's projections, Sb1's p orbital along the axis of Vzz holds 1.31 electrons, and the two across it 1.24 each on average; Sb2's p orbital along the axis of Vzz holds 1.31 electrons, and the two across it 1.24 each on average; Sb3's p orbital along the axis of Vzz holds 1.20 electrons, and the two across it 1.29 each on average. These counts move charge from anions to cations, so they compare only between sites with like neighbours, and to about 0.03 electron. In our tests an imbalance of under 0.2 electron followed the gradient poorly.", "At Ti1, Ti2, Ti3, Ti4, Ti5, Ti6, Ti7, Ti8, Ti9, Ti10, Ti11, Ti12, Ti13, Ti14, Ti15, Ti16, Ge1, Ge2, Ge3, Ge4, Ge5, Ge6, Ge7, Ge8 and Ge9, a coarser mesh of k-points may change the gradient by up to a quarter, or by 0.04 × 10²¹ V/m² where it is small.", "Where the asymmetry is near 1, Vzz's sign and axis say little."]}, "run_times": {"this_property": ["r²SCAN single point with electric field gradients, 2 runs (32 atoms): 79 s (96 k-points) and 83 s (192 k-points) on 16 vCPUs.", "r²SCAN single point (32 atoms, 160 k-points): 3.1 min on 16 vCPUs (Intel Xeon).", "Together these used 93 vCPU-minutes."]}}